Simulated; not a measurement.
{"formula": "Mg(VO)2(PO4)2", "space_group": "C2", "property": "effective masses", "method": {"name": "r²SCAN+U without spin–orbit coupling or phonons, as the bare bands' conductivity masses, averaged over each edge's carriers at 300 K", "program": "The DFT code and BoltzTraP2 26.3.1"}, "notes": ["A carrier's mass is the harmonic mean over directions.", "The distance to the next band is the least at one k-point, among the states within 0.1 eV of the edge.", "A density-of-states mass is that of one band with both spins which would hold as many carriers.", "The moments are held in their order, which a real crystal may have lost at 300 K. Another order, even of nearly the same energy, can halve or double a heavy mass.", "These masses can depend strongly on the U, and with the same U two codes differed by a quarter in one of our tests. Real carriers in such a crystal may hop as small polarons, which are left out.", "Coordinates of k are in the reciprocal axes of the conventional cell.", "The remaining notes are on the crystal's structure and ground state.", "r²SCAN+U can choose the wrong magnetic order, or give one to a crystal that really has none.", "A U can give moments to a compound with one d electron that really has none, as it does the metal SrVO₃, and VO₂, whose ions really pair."], "caution": "Some of these results are doubtful; see the notes after them.", "values": {"electron_mass_mₑ": 7.3, "electron_masses_by_direction_mₑ": {"normal to the ab plane": 3.0, "along b": 20, "along a": 34}, "electron_density_of_states_mass_mₑ": 9.4, "effective_density_of_conduction_states_at_300_K_per_cm3": 7.3e+20, "conduction_bottom_at": "zone-boundary point k = (0.5, 0.5, −0.5)", "distance_to_the_next_conduction_band_of_its_spin_eV": 0.0, "distance_to_the_conduction_bottom_of_the_other_spin_eV": 0.71, "hole_mass_mₑ": 5.9, "hole_masses_by_direction_mₑ": {"along b": 3.9, "at 5° from c": 5.0, "at 5° from the normal to the bc plane": 19}, "hole_density_of_states_mass_mₑ": 3.7, "effective_density_of_valence_states_at_300_K_per_cm3": 1.8e+20, "valence_top_at": "zone-boundary point k = (1, 0, 0)", "distance_to_the_next_valence_band_of_its_spin_eV": 0.1, "distance_to_the_valence_top_of_the_other_spin_eV": 1.34}, "structure": {"cell": {"a": 9.454, "b": 6.238, "c": 6.298, "beta": 94.77}, "sites": [["Mg", "2a", 0, 0, 0], ["V", "4c", 0.2053, 0.7118, 0.7548], ["P", "4c", 0.2445, 0.224, 0.7465], ["O", "4c", 0.1266, 0.1958, 0.1913], ["O", "4c", 0.1438, 0.7368, 0.0571], ["O", "4c", 0.1455, 0.4172, 0.7476], ["O", "4c", 0.15, 0.0219, 0.7655], ["O", "4c", 0.1704, 0.7151, 0.4477]], "relaxed_in": "r²SCAN+U (U = 1 eV on V)", "starting_structure": "a calculated one from the Materials Project"}, "ground_state": {"method": "r²SCAN+U", "program": "dft", "energy_above_hull_meV_per_atom": 60, "magnetic_order": "ferromagnetic", "kind_of_order_is_decided_in_this_method": false}, "notes_on_the_results": {"notes": ["The gap of these bands, 1.95 eV, is well under HSE06's, 3.63, but HSE06 can overstate the gaps of such compounds, so either may be the nearer.", "The remaining notes are on the crystal's structure and ground state.", "The crystal lies 60 meV per atom above another structure of this formula, one built by analogy with a form of NiV₂P₂O₁₀, in space group P2_1/c.", "The magnetic order is undecided, since the lowest states are too close to rank with confidence.", "The gap depends on the order: in r²SCAN+U and on the same k-points, another state, with opposed spins and no net moment, has a gap that is 0.07 eV wider."], "on_the_method": {"known_error": "We have no test on magnets or on bands as narrow as its electrons' and holes', whose masses depend strongly on the functional and the U, and whose real carriers often hop as small polarons."}}, "run_times": {"this_property": ["r²SCAN+U single point with band energies, 5 runs (15 atoms, 216 k-points, spin-polarised): from 17 s (bands at 63 k-points) to 46 s (bands at 320 k-points) on 16 vCPUs, summing to 2.8 min.", "BoltzTraP2, band interpolation and Boltzmann transport (15 atoms, 6 bands, 407 irreducible k-points): 8 s on 4 vCPUs (AMD EPYC).", "Together these used 45 vCPU-minutes."]}}